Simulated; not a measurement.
{"formula": "C6H5BrN2O2", "space_group": "Pna2_1", "property": "Bader charges", "method": {"name": "r²SCAN+rVV10, with Bader's analysis of the density", "program": "our DFT code", "known_error": "In our tests on over 100 crystals, our DFT code's and VASP's mean charges of an element differed by 0.01 e in the median, and by about 0.3 e at most, in perchlorates, where our DFT code's match a calculation with all the electrons."}, "notes": ["Sites are numbered by element in the order of the structure's list, and are given only where an element's atoms differ by 0.05 e or more.", "A Bader charge is not an oxidation state: in a salt it's usually smaller, and in an alloy it also counts how the atoms share the space.", "Our own script averages the atoms' charges, and gives any maximum of the density on a bond between two like atoms of a non-metal or metalloid to those atoms.", "The remaining notes are on the crystal's structure and ground state.", "In a crystal of molecules, the gap in r²SCAN+rVV10 was typically 35 to 45% narrower than by G₀W₀ in our tests."], "structure": {"cell": {"a": 10.951, "b": 16.635, "c": 3.8}, "sites": [["C", "4a", 0.135, 0.1032, 0], ["C", "4a", 0.1453, 0.6287, 0.145], ["C", "4a", 0.1745, 0.1805, 0.9174], ["C", "4a", 0.1817, 0.5494, 0.2247], ["C", "4a", 0.2065, 0.039, 0.9036], ["C", "4a", 0.216, 0.6936, 0.2383], ["H", "4a", 0.043, 0.4971, -0.0448], ["H", "4a", 0.0502, 0.0945, 0.1404], ["H", "4a", 0.0604, 0.6386, 0.0047], ["H", "4a", 0.1425, 0.4299, 0.1403], ["H", "4a", 0.1871, 0.7541, 0.1762], ["O", "4a", 0.0109, 0.2346, 0.2145], ["O", "4a", 0.1352, 0.3157, 0.9456], ["N", "4a", 0.1021, 0.2474, 0.0323], ["N", "4a", 0.108, 0.4865, 0.1404], ["Br", "4a", 0.1546, 0.9338, 0.0226]], "relaxed_in": "r²SCAN+rVV10", "starting_structure": "a measured one from the Crystallography Open Database"}, "values": {"mean_charges_e": {"C": 0.13, "H": 0.26, "O": -0.52, "N": -0.49, "Br": -0.06}, "charges_of_unlike_sites_e": {"C1": 0.05, "C2": 0.0, "C3": 0.28, "C4": 0.52, "C5": -0.09, "C6": 0.02, "H1": 0.45, "H2": 0.13, "H3": 0.1, "H4": 0.48, "H5": 0.11, "N1": 0.31, "N2": -1.29}, "mean_basin_volumes_Å3": {"C": 9.7, "H": 4.7, "O": 17.0, "N": 11.4, "Br": 33.8}}, "ground_state": {"method": "r²SCAN+rVV10", "program": "our DFT code", "energy_above_hull_meV_per_atom": 436, "magnetic_order": "none"}, "notes_on_the_results": {"notes": ["The remaining notes are on the crystal's structure and ground state.", "Its volume ends 6% smaller than in the measured structure from which it began. The calculation leaves out thermal and zero-point expansion."]}, "run_times": {"this_property": ["Our DFT code, r²SCAN+rVV10 single point with Bader charges (64 atoms, 60 k-points): 55 s on 16 vCPUs (Intel Xeon)."]}}